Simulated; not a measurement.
{"formula": "KGeSb", "space_group": "R3m", "property": "band gap", "method": {"name": "HSE06, without phonons or spin–orbit coupling, but for the values that name the coupling", "program": "dft", "known_error": "In our tests on 27 semiconductors to which it gave under 1 eV, HSE06 missed the measured gap by 0.2 eV on average."}, "notes": ["HSE06's band edges were sought on its k-mesh, at points where the ground state's bands lie at or near their edges, and where its own levels pointed to a narrower gap. So a place that symmetry doesn't fix is usually taken from those bands, and is only rough.", "The change that spin–orbit coupling makes to the gap is from HSE06 made self-consistent with it.", "In our tests on 16 gaps under 4 eV, HSE06 with the coupling was 0.2 eV narrower than measured on average, and it can be 1 eV narrower in an ionic crystal.", "Coordinates of k are in the reciprocal axes of the conventional cell."], "values": {"band_gap_eV": 0.86, "gap_type": "indirect", "valence_top_at": "near k = (0.02, 0.03, 1.5)", "conduction_bottom_at": "near k = (0.34, 0, 0.24)", "least_direct_gap_eV": 0.91, "least_direct_gap_at": "zone-boundary point k = (0, 0, 1.5)", "band_gap_with_spin_orbit_eV": 0.75, "least_direct_gap_with_spin_orbit_eV": 0.83}, "structure": {"cell": {"a": 4.121, "c": 19.283}, "sites": [["K", "3a", 0, 0, 0], ["Ge", "3a", 0, 0, 0.2064], ["Sb", "3a", 0, 0, 0.8047]], "relaxed_in": "r²SCAN+rVV10", "starting_structure": "a calculated one from the Alexandria database"}, "ground_state": {"method": "r²SCAN+rVV10", "program": "dft", "energy_above_hull_meV_per_atom": 38, "band_gap_eV": 0.61, "band_gap_with_spin_orbit_eV": 0.52, "magnetic_order": "none"}, "run_times": {"this_property": ["HSE06 single point with band energies, 2 runs (3 atoms): 8 s (49 k-points, bands at 3 k-points) and 23 s (196 k-points, bands at 4 k-points) on 16 vCPUs (Intel Xeon).", "HSE06+SOC single point with band energies (3 atoms, 49 k-points, bands at 3 k-points): 33 s on 16 vCPUs (AMD EPYC).", "Together these used 17 vCPU-minutes."]}}